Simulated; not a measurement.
{"formula": "BaSe2O5", "space_group": "P2_1/c", "property": "spin–orbit splittings at the band edges", "method": {"name": "r²SCAN with spin–orbit coupling", "program": "dft", "known_error": "In our tests on 11 semiconductors with no atom heavier than tellurium, r²SCAN's split-off energies were typically 5% under the measured ones (in Carrier and Wei, arXiv:cond-mat/0403409), while its gaps are usually too narrow, and its spin splittings have had only one test against measurement (Sakano et al., arXiv:1205.3005)."}, "notes": ["The bands, and so the gap, were made self-consistent with spin–orbit coupling, with no atom moved.", "The crystal has an inversion, which with time reversal keeps every level twofold, so no band's spins are split.", "Coordinates of k are in the reciprocal axes of the conventional cell.", "The remaining notes are on the crystal's structure and ground state.", "The gap in r²SCAN is typically 20 to 30% too narrow, by our tests."], "structure": {"cell": {"a": 4.577, "b": 11.756, "c": 9.786, "beta": 92.48}, "sites": [["Ba", "4e", 0.2434, 0.1692, 0.4619], ["Se", "4e", 0.1852, 0.6053, 0.7436], ["Se", "4e", 0.2688, 0.5808, 0.355], ["O", "4e", 0.1169, 0.0358, 0.1578], ["O", "4e", 0.1554, 0.1566, 0.7584], ["O", "4e", 0.2335, 0.6913, 0.4598], ["O", "4e", 0.2404, 0.5585, 0.9043], ["O", "4e", 0.2887, 0.6388, 0.2001]], "relaxed_in": "r²SCAN", "starting_structure": "a calculated one from the Materials Project"}, "values": {"r²SCAN_gap_without_the_coupling_eV": 3.94, "r²SCAN_gap_with_the_coupling_eV": 3.94, "valence_top_at": "near k = (0.44, 0, 0.19)", "conduction_bottom_at": "near k = (0.48, 0.04, 0.4)", "valence_spin_splitting_meV": 0, "valence_spin_splitting_coefficient_α_eV_Å": 0, "conduction_spin_splitting_meV": 0, "conduction_spin_splitting_coefficient_α_eV_Å": 0}, "ground_state": {"method": "r²SCAN", "program": "dft", "energy_above_hull_meV_per_atom": 0, "magnetic_order": "none"}, "notes_on_the_results": {"notes": ["Without the coupling, neither edge is a threefold level that lies clear of the other bands, so no split-off energy is given."]}, "run_times": {"this_property": ["r²SCAN+SOC single point with band energies (32 atoms, 20 k-points, with a search for the band edges over many further k-points): 1.7 min on 16 vCPUs (AMD EPYC)."]}}